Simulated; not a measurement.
{"formula": "InTaO3", "space_group": "C2/m", "property": "Seebeck coefficient against doping and temperature", "of": {"carriers": "electrons"}, "method": {"name": "Boltzmann equation at a constant relaxation time, on HSE06's bands with spin–orbit coupling, as our own script fitted them to its levels and r²SCAN's", "program": "The DFT code and BoltzTraP2 26.3.1", "known_error": "In our only tests with gaps over 1 eV in r²SCAN, on three oxides and TiCoSb, whose gaps reach 2.2 eV, it fell short of all 14 measured coefficients, typically by a third. Our checks add no k-points between the lines that a note describes, so a value can occasionally be off by several times what they show, above all where many bands cross near an edge, as in a supercell."}, "notes": ["Each mass is that of one parabolic band with as many electrons and the same conductivity or Seebeck coefficient.", "The values without an axis are for grains of all orientations side by side. In so low a symmetry the axes are the conductivity's principal ones, which are found anew at each doping and temperature.", "While one sign of carrier conducts, the coefficient depends on how the relaxation time changes with energy, and not on its length. The second set of values has scattering in proportion to the density of states, which in doped crystals missed measurements by more, nearly always falling short, and sometimes had the wrong sign.", "The highest power factor is sought among the dopings of 10¹⁷ to 10²¹ per cm³ that give the coefficient the carriers' own sign, and leave the Fermi level within 0.5 eV of the gap.", "Doping only moves the Fermi level in the static crystal's bands, which is crude at 10²¹ per cm³. Phonon drag and polarons are left out, and whether the crystal can be so doped or so heated isn't calculated.", "The remaining notes are on the crystal's structure and ground state.", "The gap of an oxide of Zn, Cd, In or tetravalent Sn in r²SCAN is often half the real one."], "structure": {"cell": {"a": 9.548, "b": 8.367, "c": 8.643, "beta": 100.04}, "sites": [["In", "4g", 0, 0.2198, 0], ["In", "4i", 0.2623, 0, 0.7555], ["Ta", "4h", 0, 0.2975, 0.5], ["Ta", "4i", 0.233, 0, 0.3143], ["O", "4i", 0.125, 0, 0.1135], ["O", "4i", 0.3793, 0, 0.5507], ["O", "8j", 0.1166, 0.1585, 0.41], ["O", "8j", 0.132, 0.3294, 0.7024]], "relaxed_in": "r²SCAN", "starting_structure": "a calculated one from the Open Quantum Materials Database"}, "values": {"net_doping_per_cm3": [1e+18, 1e+19, 1e+20, 1e+21], "seebeck_coefficient_microvolt_per_K": {"300 K": [-491, -295, -122, -49], "600 K": [-590, -393, -207, -84], "900 K": [-656, -458, -267, -109]}, "seebeck_coefficient_with_scattering_by_density_of_states_microvolt_per_K": {"300 K": [-441, -247, -78, 13], "600 K": [-524, -326, -138, -10], "900 K": [-578, -381, -188, -35]}, "seebeck_coefficient_by_axis_microvolt_per_K": {"best conducting": {"300 K": [-495, -299, -127, -61], "600 K": [-603, -406, -221, -97], "900 K": [-672, -474, -282, -119]}, "second": {"300 K": [-491, -295, -121, -32], "600 K": [-582, -385, -197, -63], "900 K": [-642, -444, -252, -94]}, "third": {"300 K": [-485, -289, -115, -42], "600 K": [-578, -381, -195, -75], "900 K": [-644, -446, -254, -103]}}, "conductivity_over_relaxation_time_1e18_per_ohm_m_s": {"300 K": [0.044, 0.44, 4.1, 26], "600 K": [0.038, 0.38, 3.6, 24], "900 K": [0.031, 0.31, 2.9, 21]}, "conductivity_over_relaxation_time_by_axis_1e18_per_ohm_m_s": {"best conducting": {"300 K": [0.054, 0.54, 5.3, 40], "600 K": [0.05, 0.49, 4.8, 38], "900 K": [0.043, 0.43, 4.2, 34]}, "second": {"300 K": [0.043, 0.43, 4.1, 21], "600 K": [0.036, 0.36, 3.4, 19], "900 K": [0.028, 0.28, 2.6, 17]}, "third": {"300 K": [0.035, 0.34, 3.1, 16], "600 K": [0.028, 0.28, 2.5, 15], "900 K": [0.021, 0.21, 2.0, 13]}}, "fermi_level_above_the_conduction_band_bottom_eV": {"300 K": [-0.08, -0.02, 0.07, 0.26], "600 K": [-0.23, -0.11, 0.03, 0.24], "900 K": [-0.4, -0.22, -0.03, 0.21]}, "conductivity_mass_in_electron_masses": {"300 K": [0.64, 0.64, 0.68, 1.1], "600 K": [0.74, 0.75, 0.79, 1.2], "900 K": [0.91, 0.92, 0.96, 1.3]}, "seebeck_mass_in_electron_masses": {"300 K": [0.98, 0.98, 0.99, 1.6], "600 K": [1.1, 1.1, 1.1, 1.5], "900 K": [1.2, 1.2, 1.2, 1.3]}, "highest_power_factor_over_relaxation_time_1e10_W_per_m_K2_s": {"300 K": 6.2, "600 K": 18, "900 K": 29}, "doping_at_that_power_factor_per_cm3": {"300 K": 8e+19, "600 K": 5e+20, "900 K": 5e+20}, "seebeck_coefficient_at_that_power_factor_microvolt_per_K": {"300 K": -139, "600 K": -115, "900 K": -154}, "gap_of_these_bands_eV": 2.41}, "ground_state": {"method": "r²SCAN", "program": "dft", "energy_above_hull_meV_per_atom": 79, "magnetic_order": "none"}, "notes_on_the_results": {"notes": ["The bands are r²SCAN's, corrected by a fit to HSE06's own levels at 36 k-points. Near the edges the fit misses a point that is left out of it by about 4 meV, on average.", "The bands have a gap of 2.41 eV, against a gap of 2.02 eV in r²SCAN with spin–orbit coupling.", "Within 0.3 eV of their bottom, the conduction bands have minima at a point near k = (0, 0.47, 0.5) (2 valleys). Here k is in the reciprocal axes of the conventional cell. Valleys with a barrier of under 15 meV between them count as one. Where two bands cross, the interpolation can make the crossing look like a valley.", "The sums count the calculated bands' states within 1.2 eV of the band edges, with BoltzTraP2's limit on the Fermi function's argument (fd._FD_XMAX) set to 60. For the second set, our script finds the mean squared velocity at each energy in bins of 0.005 meV, on up to eight randomly shifted k-meshes.", "BoltzTraP2 interpolated the bands from 709 k-points that symmetry leaves distinct, and misses further points near the edges by about 1 meV. The crystal's lattice planes lie up to 8.5 Å apart, so each k-point near a band edge was put on a line of 16 across the zone, at right angles to those planes. As a check, the sums were repeated with lines of half as many, and with a Fourier series that is smoother from one line to the next, each time with other random shifts. That changes the given tables of Seebeck coefficients and conductivities by 1% or less, with a coefficient's size taken as at least 86 μV/K and at most 500."]}, "run_times": {"this_property": ["r²SCAN+SOC single point with band energies, 8 runs (20 atoms, 30 k-points): from 10 s (bands at 11 k-points) to 51 s (bands at 70 k-points) on 16 vCPUs (AMD EPYC), summing to 4.3 min.", "Gaussian-process model of a hybrid's correction to the bands, 3 runs: 2 s each on 4 vCPUs (AMD EPYC), summing to 6 s.", "HSE06+SOC single point with band energies, 3 runs (20 atoms, 12 k-points, light settings): from 66 s (bands at 9 k-points) to 3.1 min (bands at 12 k-points) on 32 vCPUs, summing to 5.5 min.", "r²SCAN+SOC single point with band energies, 6 runs (20 atoms, 30 k-points): from 35 s (bands at 75 k-points) to 2.2 min (bands at 76 k-points) on 16 vCPUs (Intel Xeon), summing to 7.8 min.", "BoltzTraP2, band interpolation and Boltzmann transport, 3 runs (20 atoms, 9 bands): from 24 s (453 irreducible k-points) to 28 s (709 irreducible k-points) on 4 vCPUs (Intel Xeon), summing to 79 s.", "BoltzTraP2, band interpolation and search for valleys (20 atoms, 9 bands, 264 irreducible k-points): 5 s on 4 vCPUs (Intel Xeon).", "Together these used 6.3 vCPU-hours."]}}